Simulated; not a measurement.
{"formula": "KAuF4", "space_group": "I4/mcm", "property": "infrared spectrum", "method": {"name": "r²SCAN, from the harmonic vibrations at Γ and the Born charges", "program": "dft", "known_error": "In our tests of r²SCAN on 200 measured infrared and Raman lines of 41 crystals, half of the frequencies were within 1.6% and nine in ten within 7%, soft ones worst, but no intensity was compared with a measurement."}, "notes": ["By symmetry, the optical modes are 2A1g + B1g + 2B2g + 4Eg, seen in Raman spectra alone; 3A2u + 5Eu, seen in infrared spectra alone; and A1u + 2A2g + 3B1u + B2u, seen in neither.", "Only a few kinds of bond are examined in naming a mode's motion, so it may also stretch others.", "The lines are at their harmonic, transverse frequencies. Stability away from Γ wasn't calculated. Intensities are areas, averaged over directions and for a mole of the formula as it's written. A relative one has the largest as 100, and is null where symmetry forbids the line. Brackets give the direction of the field that is absorbed. Only the main shares of the kinetic energy are given.", "The values leave out spin–orbit coupling.", "The remaining notes are on the crystal's structure and ground state.", "In our tests on compounds of Rh, Ir, Pd, Pt or Au with oxygen or a halogen, the gap in r²SCAN was typically 30 to 50% narrower than HSE06's, which may itself be too wide.", "With spin–orbit coupling a gap in r²SCAN is usually too narrow, so it needn't be nearer the real one than the gap without."], "caution": "Some of these results are doubtful; see the notes after them.", "values": {"infrared_active_lines": 8, "strongest_line_cm-1": 580, "its_intensity_km_per_mol": 323, "total_intensity_km_per_mol": 812, "highest_polar_longitudinal_frequency_cm-1": 631, "lines": [{"frequency_cm-1": 55, "symmetry": "B1u", "relative_intensity": null, "raman_active": false, "kinetic_energy": "Au 73%, F 27%", "motion": "shifts AuF₄ groups"}, {"frequency_cm-1": 56, "symmetry": "Eg", "relative_intensity": null, "raman_active": true, "kinetic_energy": "F 97%", "motion": "turns AuF₄ groups"}, {"frequency_cm-1": 64, "symmetry": "Eu (⊥ c)", "relative_intensity": 4, "raman_active": false, "kinetic_energy": "Au 73%, F 23%", "motion": "shifts AuF₄ groups"}, {"frequency_cm-1": 98, "symmetry": "A2g", "relative_intensity": null, "raman_active": false, "kinetic_energy": "K 67%, F 33%"}, {"frequency_cm-1": 126, "symmetry": "B1g", "relative_intensity": null, "raman_active": true, "kinetic_energy": "F 100%", "motion": "turns AuF₄ groups"}, {"frequency_cm-1": 129, "symmetry": "Eu (⊥ c)", "relative_intensity": 13, "raman_active": false, "kinetic_energy": "K 78%, Au 21%"}, {"frequency_cm-1": 134, "symmetry": "Eg", "relative_intensity": null, "raman_active": true, "kinetic_energy": "F 78%, K 22%", "motion": "turns AuF₄ groups"}, {"frequency_cm-1": 147, "symmetry": "A2u (∥ c)", "relative_intensity": 19, "raman_active": false, "kinetic_energy": "K 87%"}, {"frequency_cm-1": 155, "symmetry": "Eg", "relative_intensity": null, "raman_active": true, "kinetic_energy": "K 75%, F 25%"}, {"frequency_cm-1": 180, "symmetry": "A2g", "relative_intensity": null, "raman_active": false, "kinetic_energy": "F 67%, K 33%", "motion": "turns AuF₄ groups"}, {"frequency_cm-1": 205, "symmetry": "B2g", "relative_intensity": null, "raman_active": true, "kinetic_energy": "F 100%", "motion": "bends AuF₄ groups"}, {"frequency_cm-1": 213, "symmetry": "A1g", "relative_intensity": null, "raman_active": true, "kinetic_energy": "F 100%", "motion": "bends AuF₄ groups"}, {"frequency_cm-1": 219, "symmetry": "B2u", "relative_intensity": null, "raman_active": false, "kinetic_energy": "F 100%", "motion": "bends AuF₄ groups"}, {"frequency_cm-1": 235, "symmetry": "A2u (∥ c)", "relative_intensity": 3, "raman_active": false, "kinetic_energy": "F 90%", "motion": "bends AuF₄ groups"}, {"frequency_cm-1": 246, "symmetry": "A1u", "relative_intensity": null, "raman_active": false, "kinetic_energy": "F 100%", "motion": "bends AuF₄ groups"}, {"frequency_cm-1": 246, "symmetry": "Eu (⊥ c)", "relative_intensity": 16, "raman_active": false, "kinetic_energy": "F 87%", "motion": "bends AuF₄ groups"}, {"frequency_cm-1": 248, "symmetry": "B1u", "relative_intensity": null, "raman_active": false, "kinetic_energy": "F 90%", "motion": "bends AuF₄ groups"}, {"frequency_cm-1": 258, "symmetry": "Eu (⊥ c)", "relative_intensity": 17, "raman_active": false, "kinetic_energy": "F 83%", "motion": "bends AuF₄ groups"}, {"frequency_cm-1": 551, "symmetry": "Eg", "relative_intensity": null, "raman_active": true, "kinetic_energy": "F 100%", "motion": "stretches Au–F antisymmetrically"}, {"frequency_cm-1": 577, "symmetry": "B1u", "relative_intensity": null, "raman_active": false, "kinetic_energy": "F 83%, Au 17%", "motion": "stretches Au–F antisymmetrically"}, {"frequency_cm-1": 577, "symmetry": "A1g", "relative_intensity": null, "raman_active": true, "kinetic_energy": "F 100%", "motion": "stretches Au–F symmetrically"}, {"frequency_cm-1": 580, "symmetry": "Eu (⊥ c)", "relative_intensity": 100, "raman_active": false, "kinetic_energy": "F 83%, Au 17%", "motion": "stretches Au–F antisymmetrically"}, {"frequency_cm-1": 581, "symmetry": "B2g", "relative_intensity": null, "raman_active": true, "kinetic_energy": "F 100%", "motion": "stretches Au–F symmetrically"}, {"frequency_cm-1": 585, "symmetry": "A2u (∥ c)", "relative_intensity": 81, "raman_active": false, "kinetic_energy": "F 82%, Au 18%", "motion": "stretches Au–F antisymmetrically"}]}, "structure": {"cell": {"a": 5.983, "c": 11.408}, "sites": [["K", "4a", 0, 0, 0.25], ["Au", "4d", 0, 0.5, 0], ["F", "16l", 0.1631, 0.6631, 0.1187]], "relaxed_in": "r²SCAN", "starting_structure": "a measured one from the Crystallography Open Database"}, "ground_state": {"method": "r²SCAN", "program": "dft", "energy_above_hull_meV_per_atom": 0, "magnetic_order": "none"}, "notes_on_the_results": {"notes": ["The second strongest line, at 585 cm⁻¹, is 81% as strong as the strongest, so a small error could make them change places.", "The Born charges, as means over directions and each element's atoms, are 1.29 for K, 2.13 for Au and −0.85 for F. A line's dipole needn't follow from the mean Born charges, since their principal values run from 1.13 to 2.81 for Au and from −1.58 to −0.47 for F."]}, "run_times": {"this_property": ["r²SCAN DFPT Γ-point phonons, permittivity and Born charges with their ground state (12 atoms, 75 k-points, further k-points of its own for the field's response): 23 s on 16 vCPUs (AMD EPYC)."]}}